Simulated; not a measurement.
{"formula": "BaZnTe2O7", "space_group": "Ama2", "property": "electric field gradients and quadrupole couplings", "method": {"name": "r²SCAN", "program": "dft", "known_error": "In our tests on 74 crystals, 83 quadrupole couplings of various elements lay typically 10% from the measured ones, and within 25% four times in five, though small ones can be far off."}, "notes": ["The gradients are for atoms at rest. Vzz is the tensor's principal value of largest size. A coupling is the size of eQVzz/h, for the isotope's tabulated quadrupole moment Q (Stone, IAEA, INDC(NDS)-0833, 2021). A site's number counts its element's sites in the structure's order.", "Spin–orbit coupling is left out, which can move the gradients at and beside Te. In our tests it moved some heavy elements' by next to nothing, and Bi's in Bi₂Se₃ by over half.", "The remaining notes are on the crystal's structure and ground state.", "The gap of an oxide of Zn, Cd, In or tetravalent Sn in r²SCAN is often half the real one."], "caution": "Some of these results are doubtful; see the notes after them.", "values": {"sites": {"Ba": {"Vzz_1e21_V_per_m2": -9.61, "asymmetry": 0.74, "isotope": "137Ba", "quadrupole_coupling_size_MHz": 54.8, "highest_NQR_line_MHz": 29.8}, "Zn": {"Vzz_1e21_V_per_m2": 5.57, "asymmetry": 0.24, "Vzz_axis": "towards a neighbouring O", "isotope": "67Zn", "quadrupole_coupling_size_MHz": 16.4, "highest_NQR_line_MHz": 4.88}, "Te1": {"Vzz_1e21_V_per_m2": -5.86, "asymmetry": 0.7}, "Te2": {"Vzz_1e21_V_per_m2": -50.9, "asymmetry": 0.69}, "O1": {"Vzz_1e21_V_per_m2": 13.8, "asymmetry": 0.68, "isotope": "17O", "quadrupole_coupling_size_MHz": 8.54, "highest_NQR_line_MHz": 2.38}, "O2": {"Vzz_1e21_V_per_m2": 10.6, "asymmetry": 0.76, "isotope": "17O", "quadrupole_coupling_size_MHz": 6.58, "highest_NQR_line_MHz": 1.81}, "O3": {"Vzz_1e21_V_per_m2": 12.2, "asymmetry": 0.9, "isotope": "17O", "quadrupole_coupling_size_MHz": 7.56, "highest_NQR_line_MHz": 2.03}, "O4": {"Vzz_1e21_V_per_m2": 11.7, "asymmetry": 0.2, "isotope": "17O", "quadrupole_coupling_size_MHz": 7.25, "highest_NQR_line_MHz": 2.16}, "O5": {"Vzz_1e21_V_per_m2": 12.4, "asymmetry": 0.34, "isotope": "17O", "quadrupole_coupling_size_MHz": 7.67, "highest_NQR_line_MHz": 2.25}}}, "structure": {"cell": {"a": 5.56, "b": 15.405, "c": 7.323}, "sites": [["Ba", "4b", 0.25, 0.2105, 0], ["Zn", "4b", 0.25, 0.1152, 0.4838], ["Te", "4b", 0.25, 0.4223, 0.7385], ["Te", "4b", 0.25, 0.4266, 0.2547], ["O", "4a", 0, 0, 0.1287], ["O", "4b", 0.25, 0.3654, 0.4985], ["O", "4b", 0.25, 0.4841, 0.9669], ["O", "8c", 0.006, 0.1443, 0.6894], ["O", "8c", 0.0061, 0.3442, 0.8092]], "relaxed_in": "r²SCAN", "starting_structure": "a measured one from the Crystallography Open Database"}, "ground_state": {"method": "r²SCAN", "program": "dft", "energy_above_hull_meV_per_atom": 0, "magnetic_order": "none"}, "notes_on_the_results": {"notes": ["Where the asymmetry is near 1, Vzz's sign and axis say little."]}, "run_times": {"this_property": ["r²SCAN single point with electric field gradients (22 atoms, 120 k-points): 38 s on 4 vCPUs (AMD EPYC)."]}}